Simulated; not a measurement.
{"formula": "GdYO2Te", "space_group": "I4mm", "property": "electric field gradients and quadrupole couplings", "method": {"name": "r²SCAN", "program": "dft", "known_error": "In our tests on 74 crystals, none a known magnet or with a U, 83 quadrupole couplings lay typically 10% from the measured ones, but small ones can be far off, and in four salts with nearly degenerate d orbitals Fe's Mössbauer splittings were mostly 1.6 to 3 times too large."}, "notes": ["The gradients are for atoms at rest. Vzz is the tensor's principal value of largest size. A coupling is the size of eQVzz/h, for the isotope's tabulated quadrupole moment Q (Stone, IAEA, INDC(NDS)-0833, 2021).", "Spin–orbit coupling is left out, which can move the gradients at and beside Gd and Te. In our tests it moved some heavy elements' by next to nothing, and Bi's in Bi₂Se₃ by over half.", "The gradient at Gd is less sure than the known error says: in our tests on three metals, Gd's was 0.4 to 1.6 times the measured one.", "The gradients are those of the magnetic state, whose order, uneven filling of the orbitals or slight distortion can give a site a gradient or an asymmetry that the structure's symmetry forbids. Where it makes a site's atoms differ, the largest is given. An NQR line leaves out the hyperfine field of that order, which would split it.", "The remaining notes are on the crystal's structure and ground state.", "The gap in r²SCAN is typically 20 to 30% too narrow, by our tests.", "r²SCAN can choose the wrong magnetic order, or give one to a crystal that really has none."], "structure": {"cell": {"a": 3.943, "c": 12.542}, "sites": [["Gd", "2a", 0, 0, 0], ["Y", "2a", 0, 0, 0.3245], ["O", "4b", 0, 0.5, 0.4096], ["Te", "2a", 0, 0, 0.6618]], "relaxed_in": "r²SCAN", "starting_structure": "a calculated one from the Open Quantum Materials Database"}, "values": {"sites": {"Gd": {"Vzz_1e21_V_per_m2": 13.6, "asymmetry": 0.0, "isotope": "155Gd", "quadrupole_coupling_size_MHz": 417, "highest_NQR_line_MHz": 209}, "Y": {"Vzz_1e21_V_per_m2": 8.28, "asymmetry": 0.0}, "O": {"Vzz_1e21_V_per_m2": 0.75, "asymmetry": 0.33, "Vzz_axis": "along c", "isotope": "17O", "quadrupole_coupling_size_MHz": 0.463, "highest_NQR_line_MHz": 0.136}, "Te": {"Vzz_1e21_V_per_m2": -2.23, "asymmetry": 0.0}}}, "ground_state": {"method": "r²SCAN", "program": "dft", "energy_above_hull_meV_per_atom": 1, "magnetic_order": "antiferromagnetic"}, "notes_on_the_results": {"notes": ["By Löwdin's projections, O's p orbital along the axis of Vzz holds 1.66 electrons, and the two across it 1.65 each on average. These counts move charge from anions to cations, so they compare only between sites with like neighbours, and to about 0.03 electron. In our tests an imbalance of under 0.2 electron followed the gradient poorly."]}, "run_times": {"this_property": ["r²SCAN single point with electric field gradients (10 atoms, 200 k-points, spin-polarised): 2.3 min on 4 vCPUs (Intel Xeon).", "r²SCAN single point (10 atoms, 200 k-points, spin-polarised): 2.3 min on 4 vCPUs (Intel Xeon).", "Together these used 18 vCPU-minutes."]}}